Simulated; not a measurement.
{"formula": "Ba3GaS4Br", "space_group": "Pnma", "property": "band gap under pressure", "method": {"name": "r²SCAN+rVV10, from cells of slightly less and more volume with the shape and atoms relaxed, at 0 K", "program": "dft", "known_error": "In our tests of r²SCAN on nine mostly stiff crystals without moments, the gap's dE/d ln V was on average 1.0 eV from the measured one and its dE/dP 7 meV per GPa, though a soft crystal's error per GPa can be many times that."}, "notes": ["The remaining notes are on the crystal's structure and ground state.", "The gap in r²SCAN+rVV10 is typically 20 to 30% too narrow, by our tests."], "caution": "Some of these results are doubtful; see the notes after them.", "values": {"gap_slope_with_pressure_meV_per_GPa": -1.4, "gap_slope_with_log_volume_eV": 0.06, "least_direct_gap_slope_with_log_volume_eV": 0.06, "hydrostatic_bulk_modulus_GPa": 44.3}, "structure": {"cell": {"a": 12.38, "b": 9.638, "c": 8.455}, "sites": [["Ba", "4c", 0.0244, 0.25, 0.0845], ["Ba", "8d", 0.164, 0.0198, 0.5864], ["Ga", "4c", 0.3936, 0.25, 0.8093], ["S", "4c", 0.2136, 0.25, 0.8593], ["S", "4c", 0.4925, 0.25, 0.0355], ["S", "8d", 0.0724, 0.549, 0.1869], ["Br", "4c", 0.267, 0.25, 0.3293]], "relaxed_in": "r²SCAN+rVV10", "starting_structure": "a measured one from the Crystallography Open Database"}, "ground_state": {"method": "r²SCAN+rVV10", "program": "dft", "energy_above_hull_meV_per_atom": 0, "band_gap_eV": 3.48, "magnetic_order": "none"}, "notes_on_the_results": {"notes": ["With 2% less and more volume (steps of 0.02 in ln V), and the shape and atoms relaxed, the pressure changes by +0.93 and −0.84 GPa, which is a bulk modulus of 44.3 GPa. Each 1% of volume changes a by 0.37%, b by 0.20% and c by 0.43%.", "The r²SCAN+rVV10 gap changes by −3 meV when squeezed and by 0 meV when stretched, so dE/d ln V is 0.06 eV and dE/dP is −1.4 meV per GPa. The two sides differ, so that slope is rough.", "The gap stays direct, so the least direct gap has nearly the same slope.", "A slope of under 1 eV in the volume is within the method's error, so even its sign is unsure."]}, "run_times": {"this_property": ["r²SCAN+rVV10 relaxation in a fixed cell, 6 runs (36 atoms, 54 k-points): from 40 s to 82 s (both of those: 4 steps) on 16 vCPUs, summing to 5.7 min.", "r²SCAN+rVV10 single point with band energies, 3 runs (36 atoms, 12 k-points, bands at 20 k-points): 27 to 40 s each on 16 vCPUs (Intel Xeon), summing to 94 s.", "Together these used 1.9 vCPU-hours."]}}